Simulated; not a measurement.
{"formula": "Zn2Mo3O8", "space_group": "P6_3mc", "property": "electric field gradients and quadrupole couplings", "method": {"name": "r²SCAN+U (U = 2.7 eV on Mo)", "program": "dft", "known_error": "In our tests on 74 crystals, none a known magnet or with a U, 83 quadrupole couplings lay typically 10% from the measured ones, but small ones can be far off, and in four salts with nearly degenerate d orbitals Fe's Mössbauer splittings were mostly 1.6 to 3 times too large."}, "notes": ["The gradients are for atoms at rest. Vzz is the tensor's principal value of largest size. A coupling is the size of eQVzz/h, for the isotope's tabulated quadrupole moment Q (Stone, IAEA, INDC(NDS)-0833, 2021). A site's number counts its element's sites in the structure's order.", "The remaining notes are on the crystal's structure and ground state.", "In our tests on oxides, the gap in r²SCAN with a U missed measured ones by 0.5 eV on average, and was about as often too wide as too narrow.", "A U works against bonds between atoms of Mo or W, and favours moments in their place: in our tests with r²SCAN, it removed the pairs of MoO₂'s measured structure, and took the real La₂Mo₂O₇ from 9 to 67 meV per atom above the hull. This crystal has such bonds, so its energy above the hull is probably too high."], "caution": "Some of these results are doubtful; see the notes after them.", "structure": {"cell": {"a": 5.773, "c": 9.91}, "sites": [["Zn", "2b", "1/3", "2/3", 0], ["Zn", "2b", "1/3", "2/3", 0.4318], ["Mo", "6c", 0.1454, 0.8546, 0.6982], ["O", "2a", 0, 0, 0.0554], ["O", "2b", "1/3", "2/3", 0.8039], ["O", "6c", 0.1669, 0.8331, 0.3146], ["O", "6c", 0.4882, 0.5118, 0.5831]], "relaxed_in": "r²SCAN+U (U = 2.7 eV on Mo)", "starting_structure": "a measured one from the Crystallography Open Database"}, "values": {"sites": {"Zn1": {"Vzz_1e21_V_per_m2": -2.6, "asymmetry": 0.0, "Vzz_axis": "along c (towards a neighbouring O)", "isotope": "67Zn", "quadrupole_coupling_size_MHz": 7.67, "highest_NQR_line_MHz": 2.3}, "Zn2": {"Vzz_1e21_V_per_m2": -1.48, "asymmetry": 0.0, "Vzz_axis": "along c", "isotope": "67Zn", "quadrupole_coupling_size_MHz": 4.36, "highest_NQR_line_MHz": 1.31}, "Mo": {"Vzz_1e21_V_per_m2": -8.06, "asymmetry": 0.55, "isotope": "95Mo", "quadrupole_coupling_size_MHz": 4.29, "highest_NQR_line_MHz": 1.22}, "O1": {"Vzz_1e21_V_per_m2": -2.11, "asymmetry": 0.0, "isotope": "17O", "quadrupole_coupling_size_MHz": 1.3, "highest_NQR_line_MHz": 0.391}, "O2": {"Vzz_1e21_V_per_m2": 1.92, "asymmetry": 0.0, "isotope": "17O", "quadrupole_coupling_size_MHz": 1.19, "highest_NQR_line_MHz": 0.357}, "O3": {"Vzz_1e21_V_per_m2": -1.96, "asymmetry": 0.53, "isotope": "17O", "quadrupole_coupling_size_MHz": 1.21, "highest_NQR_line_MHz": 0.346}, "O4": {"Vzz_1e21_V_per_m2": -1.94, "asymmetry": 0.85, "isotope": "17O", "quadrupole_coupling_size_MHz": 1.2, "highest_NQR_line_MHz": 0.325}}}, "ground_state": {"method": "r²SCAN+U", "program": "dft", "energy_above_hull_meV_per_atom": 94, "magnetic_order": "none"}, "notes_on_the_results": {"notes": ["Where the asymmetry is near 1, Vzz's sign and axis say little."]}, "run_times": {"this_property": ["r²SCAN+U single point with electric field gradients (26 atoms, 196 k-points): 66 s on 4 vCPUs (Intel Xeon)."]}}